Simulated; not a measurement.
{"formula": "AgMnOSe", "space_group": "P4/nmm", "property": "magnetocrystalline anisotropy and orbital moments", "method": {"name": "r²SCAN with spin–orbit coupling, in the projected form, by second variation, summed by tetrahedra", "program": "dft", "known_error": "On 20 ferromagnetic metals in our tests, given their measured structures and orders, it had the measured easy direction for 16 and the anisotropy constant within a factor of two for 10, but another order can reverse its sign. r²SCAN has no unique form for spins that can tilt. On 60 random magnets with small cells, in the DFT code but with smearing, older PAW data and coarser k-meshes, the spin–orbit part in its multicollinear form, which we trust less, differed from the projected form's by a median of 21%, and had the other sign for 6. In the projected form, second variation came within 10% of self-consistent runs for 56 of the 58 of those that had both."}, "notes": ["In the calculated order, spins are opposed in all of the Mn–Mn pairs at 2.94 Å and in none at 3.98 Å. The real crystal's pattern can be another.", "The anisotropy is for 0 K, and includes the dipolar energy. We haven't tested the orbital moments against measurements.", "The remaining notes are on the crystal's structure and ground state.", "Without a U, r²SCAN can turn an insulating sulfide or selenide with moments into a metal, as r²SCAN did GaV₄S₈ in our tests, though most such metals had no gap in HSE06 either.", "r²SCAN can give a metal moments that are too large, or that the real one lacks, and can choose the wrong order."], "structure": {"origin_choice": 2, "cell": {"a": 3.983, "c": 9.545}, "sites": [["Ag", "2a", 0.75, 0.25, 0], ["Mn", "2c", 0.25, 0.25, 0.4551], ["O", "2b", 0.75, 0.25, 0.5], ["Se", "2c", 0.25, 0.25, 0.1873]], "relaxed_in": "r²SCAN", "starting_structure": "a calculated one from the Open Quantum Materials Database"}, "values": {"anisotropy_constant_MJ_per_m3": 0.62, "anisotropy_energy_meV_per_magnetic_atom": 0.29, "easy_axis": "c", "direction_is_clear_of_the_k_point_error": true, "orbital_moments_μB": {"spins along c": {"Mn": -0.012, "Se": 0.017}, "spins along a": {"Mn": 0.005, "Se": 0.01}}}, "ground_state": {"method": "r²SCAN", "program": "dft", "energy_above_hull_meV_per_atom": 150, "magnetic_order": "antiferromagnetic"}, "notes_on_the_results": {"notes": ["Spin–orbit coupling is added to the collinear state by second variation. In r²SCAN the spin moments within atomic spheres are Mn ±3.69, Se ±0.13 μB.", "The easy axis is c. Spins at right angles to it, along a, cost 0.294 meV per magnetic atom more, so K = 0.62 MJ/m³, to within about 0.05 from the k-points and how they are summed.", "In meV per magnetic atom, the energy along a less that along c is made of +0.259 from spin–orbit coupling in second variation with smearing, +0.008 from removing the smearing and +0.027 from the dipolar fields between the atoms (without a sample's shape). Half the change in each element's spin–orbit energy is Ag +0.169, Mn +0.234, O −0.004, Se −0.160. That splits what two elements cause together equally between them, and would add up to the first part if second order were exact.", "Orbital moments are means over a site's atoms, projected on orthogonalised (Löwdin) atomic orbitals, in second variation, and positive where parallel to the atom's spin.", "The dipolar part is summed over the spin density of the run without spin–orbit coupling. It leaves out each atom's field on itself, taking an atom to be all the points that lie nearest to it. With touching spheres as the atoms, it would be +0.049 meV per magnetic atom, in place of +0.027.", "In its projected form, r²SCAN sees the spin density only along the direction that is being tested, so a tilt of the spins away from that direction has no exchange field.", "The finest k-mesh has 7,776 points. The directions' energies are summed on it by tetrahedra, which have no smearing but converge more slowly with the k-mesh. The density, the spin and orbital moments and the elements' shares have a Gaussian smearing of 0.1 eV. The PAW data and the cutoff, of 594 eV, are the defaults of the DFT code."]}, "run_times": {"this_property": ["r²SCAN single point (8 atoms, 288 k-points, spin-polarised): 78 s on 4 vCPUs (Intel Xeon).", "NumPy and SciPy, dipolar sum over the spin density: 7 s on 4 vCPUs (Intel Xeon).", "r²SCAN single point with force-theorem magnetic anisotropy, continued from the converged state, 2 runs (8 atoms, 288 k-points, spin-polarised): 9.4 min (2,304-point k-mesh for the non-self-consistent bands) and 17 min (7,776-point k-mesh for the non-self-consistent bands) on 4 vCPUs (Intel Xeon).", "Together these used 1.8 vCPU-hours."]}}